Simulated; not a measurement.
{"formula": "CsHoS2", "space_group": "R-3m", "property": "orbital make-up of the electronic states", "method": {"name": "r²SCAN+rVV10, with Löwdin's projections of the states", "program": "our DFT code", "known_error": "In our tests on 61 crystals, our DFT code and VASP agreed within 0.05 eV on a centre and 1 point on a share nine times in ten, but another choice of orbitals often changes a share by 10 to 60% of itself, and typically moves a centre by 0.1 eV, or by 0.3 for an early metal's d and 0.7 for a metal's p."}, "notes": ["Our DFT code projects the states on free atoms' orbitals, made orthogonal by Löwdin's method, and our own script averages over energy, so counts and shares are approximate.", "A shell's centre is the mean energy of the middle 80% of its filled states, over all its element's atoms, and its marks are the means around their 10% and 90% points. Its count includes its share of the bonds, so a formally empty shell has one too.", "Energies are from the valence-band top, and states are counted down to −17 eV. A shell may have gaps between its marks, so its centre is a mean and needn't be a level. Weight in a distant band can pull a mark far out, and the centre too.", "The shares of the highest filled and the lowest empty state are means over any states that are degenerate with them. Those within 0.3 eV can differ, since a flatter band nearby can outweigh that state.", "The rest of the states lies in shells that aren't named, such as most elements' outer s, or in no orbital, as between the atoms. Most metals' empty p shells aren't projected on, so their neighbours' counts and shares take in part of that weight.", "The empty d shell of Cs isn't projected on, so the other atoms' shares take in part of that weight.", "The d shell of Ho is wide enough to take in part of the neighbours' states, so its weight in the filled states can be too high.", "These states are calculated without spin–orbit coupling, which would split Cs 5p.", "The remaining notes are on the crystal's structure and ground state.", "Ho is calculated as trivalent, with its 4f electrons held in the core, so their moment and levels are left out. Its PAW file is pslibrary's, regenerated with an added f projector that was set by agreement with VASP.", "The gap in r²SCAN+rVV10 is usually too narrow, but the 4f levels that are left out, above all Pr's and Tb's, can really lie inside a wide gap, and make the real one narrower still."], "structure": {"cell": {"a": 4.032, "c": 24.042}, "sites": [["Cs", "3a", 0, 0, 0], ["Ho", "3b", 0, 0, 0.5], ["S", "6c", 0, 0, 0.2274]], "relaxed_in": "r²SCAN+rVV10", "starting_structure": "a calculated one from the Materials Project"}, "values": {"filled_shells": {"Cs 5p": {"electrons_per_atom": 5.9, "centre_eV": -8.04, "lower_mark_eV": -8.7, "upper_mark_eV": -7.7}, "Ho 5d": {"electrons_per_atom": 1.8, "centre_eV": null, "lower_mark_eV": null, "upper_mark_eV": -1.1}, "S 3p": {"electrons_per_atom": 4.9, "centre_eV": -1.43, "lower_mark_eV": -2.6, "upper_mark_eV": -0.5}}, "shares_within_0.3_eV_of_the_valence_band_top_percent": {"S 3p": 94, "Ho 5d": 2, "the rest": 4}, "shares_within_0.3_eV_of_the_conduction_band_bottom_percent": {"Ho 5d": 57, "S 3p": 6, "the rest": 38}, "shares_of_the_highest_filled_state_percent": {"S 3p": 98, "the rest": 2}, "shares_of_the_lowest_empty_state_percent": {"Ho 5d": 57, "S 3p": 4, "the rest": 39}}, "ground_state": {"method": "r²SCAN+rVV10", "program": "our DFT code", "energy_above_hull_meV_per_atom": 0, "magnetic_order_without_4f_moments": "none"}, "notes_on_the_results": {"notes": ["Part of Ho 5d lies far down, among the s bands, which pull its lower mark down to −11.2 eV, and can pull its centre too, which comes out at −2.94 eV, so neither is given as a value.", "The highest energy at which Cs 5p holds most of the states is −7.52 eV, and the next band begins 4.30 eV above that."]}, "run_times": {"this_property": ["Our DFT code, r²SCAN+rVV10 single point with density of states (4 atoms, 7×7×7 k-mesh, 16×16×16 k-mesh for the density of states): 11 s on 16 vCPUs (AMD EPYC)."]}}